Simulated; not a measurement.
{"formula": "Cu2ZnSnS4", "space_group": "Pmn2_1", "property": "point defect", "of": {"defect": "Al on Sn's site"}, "method": {"name": "HSE06 supercell at one k-point, with the atoms held where r²SCAN left them after a search in PBEsol, and corrected for its size", "program": "VASP 6.6.1, with our DFT code for the band gap and the permittivities, and pydefect 0.10.1 for the correction", "known_error": "Only two deep acceptors' levels were checked, which were 0.06 and 0.13 eV deeper than measured."}, "notes": ["Only the nearest neighbours are listed, so longer bonds may be left out.", "A shallow level's depth isn't the hybrid's own, since the model takes its mass and permittivity from the study in r²SCAN.", "The remaining notes are on the crystal's structure and ground state.", "A real form can lie above another if it is made at high pressure or temperature. DFT can also misrank two forms, as r²SCAN puts rutile above anatase, and hcp Co above bcc.", "r²SCAN puts Cu's and Ag's filled d levels too high, so such a compound's gap is typically 0.6 to 1.1 eV too narrow, and can close."], "caution": "Some of these results are doubtful; see the notes after them.", "values": {"host_band_gap_eV": 1.22, "stable_charges": [0, -1], "transition_levels": [{"charges": "0/-1", "above_valence_band_eV": 0.07, "below_conduction_band_eV": 1.15, "kind": "shallow acceptor"}]}, "structure": {"cell": {"a": 7.607, "b": 6.615, "c": 6.304}, "sites": [["Cu", "4b", 0.2508, 0.1683, 0], ["Zn", "2a", 0, 0.3341, 0.4953], ["Sn", "2a", 0, 0.664, 0.9957], ["S", "2a", 0, 0.3177, 0.867], ["S", "2a", 0, 0.671, 0.383], ["S", "4b", 0.2432, 0.1554, 0.3628]], "relaxed_in": "r²SCAN", "starting_structure": "a calculated one from the Materials Project"}, "ground_state": {"method": "r²SCAN", "program": "our DFT code", "energy_above_hull_meV_per_atom": 10, "magnetic_order": "none"}, "notes_on_the_results": {"notes": ["Charges from +1 to −1 were calculated, in a supercell of 64 atoms whose images lie 11.9 Å apart. There, at one mean-value k-point, away from Γ, VASP relaxed six defect structures with PBEsol, and then, with r²SCAN, the best at each charge that the defect held. A relaxation stops, often at its first step in the second functional, once it is predicted to gain under 4 meV more in the first or 8 meV in the second, and that gain is counted. One that runs out of steps may have up to 50 meV left. The size correction (after Kumagai and Oba) uses a static permittivity of 9.9 to 11.2 by axis, from our DFT code's perturbation theory with r²SCAN. That functional gives this crystal a direct gap of only 0.39 eV, so the permittivity is a rough one, from a coarse k-mesh that avoids the points of high symmetry.", "VASP then ran HSE06 on two of the defect's structures and on the perfect cell, with the atoms held. Those are the states that were stable in r²SCAN or might become so, and the hybrid hasn't tested any other charge. The valence-band top is the perfect cell's highest level, moved by r²SCAN's step from its k-point to the true top, and the gap of 1.2 eV is HSE06's by our DFT code. These values leave out spin–orbit coupling, which hardly changes the ground state's gap.", "As the Fermi level rises through the gap, the defect's charge goes from 0 to −1. (0/−1) is shallow: no deeper state of its hole was found, and a hydrogen-like model with a calculated band mass of 0.57 free-electron masses binds it by roughly 0.07 eV. No positive state was found to be stable in the gap.", "Counting from the valence-band top, the study from r²SCAN's energies, in the same gap, has (0/−1) shallow, about 0.07 eV from the valence-band top by a hydrogen-like model.", "At a charge of −1, it has 4 S at 2.27 Å, where Sn had 4 S at 2.44 Å.", "In HSE06 some of the charge is in a band at a charge of 0, so that state is left out.", "These further numbers aren't settled. A state at a charge of 0 isn't counted, since some of the charge is in a band. If it is counted, then by HSE06's own states, at 0 and −1, (0/−1) lies 0.17 eV above the valence-band top. The energy of so spread a hole depends on the cell. At its one k-point, the perfect crystal's highest filled level lies 0.14 eV below the valence-band top, and the hole gains up to 0.10 eV by exchange with itself.", "The remaining notes are on the crystal's structure and ground state.", "Another structure of this formula, a measured one (COD 4328658) in space group I-4, lies 8 meV per atom below the crystal."]}, "run_times": {"this_property": ["Our DFT code, r²SCAN single point (16 atoms, 36 k-points): 27 s on 4 vCPUs (Intel Xeon).", "Our DFT code, HSE06 single point (16 atoms, 54 k-points): 2.9 min on 16 vCPUs (AMD EPYC).", "Our DFT code, r²SCAN single point with band energies (16 atoms, 64 k-points, bands at 4 k-points): 48 s on 4 vCPUs (Intel Xeon).", "Our DFT code, r²SCAN DFPT permittivity and Born charges with their ground state (16 atoms, 36 k-points): 5.3 min on 16 vCPUs (AMD EPYC).", "Our DFT code, r²SCAN DFPT Γ-point phonons with their ground state (16 atoms, 36 k-points): 75 min on 16 vCPUs (AMD EPYC).", "pydefect, finite-size charge corrections, 6 runs: 2 to 3 s each on 4 vCPUs (AMD EPYC), summing to 14 s.", "Its runs, timed or not, include those on the perfect crystal, and the semilocal search for the defect's structures."]}}